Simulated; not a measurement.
{"formula": "BaAuIn2Sn", "space_group": "Imm2", "property": "orbital make-up of the electronic states", "method": {"name": "r²SCAN, with Löwdin's projections of the states", "program": "our DFT code", "known_error": "In our tests on 61 crystals, our DFT code and VASP agreed within 0.05 eV on a centre and 1 point on a share nine times in ten, but another choice of orbitals often changes a share by 10 to 60% of itself, and typically moves a centre by 0.1 eV, or by 0.3 for an early metal's d and 0.7 for a metal's p."}, "notes": ["Our DFT code projects the states on free atoms' orbitals, made orthogonal by Löwdin's method, and our own script averages over energy, so counts and shares are approximate.", "A shell's centre is the mean energy of the middle 80% of its filled states, over all its element's atoms, and its marks are the means around their 10% and 90% points. Its count includes its share of the bonds, so a formally empty shell has one too.", "Energies are from the Fermi level, and states are counted down to −12 eV, or −17 for Ba 5p, In 5s, In 5p, Sn 5s and Sn 5p. A shell may have gaps between its marks, so its centre is a mean and needn't be a level. Weight in a distant band can pull a mark far out, and the centre too.", "Densities of states are of both spins, and are converged to about 5%, except beside narrow peaks and in dips. Those at the Fermi level are averaged over about 0.1 eV, so beside a steep edge they take in its tail.", "The rest of the states lies in shells that aren't named, such as most elements' outer s, or in no orbital, as between the atoms. Most metals' empty p shells aren't projected on, so their neighbours' counts and shares take in part of that weight.", "The empty d shell of Ba is projected on for the shares, and not for the counts.", "The d shell of Ba is wide enough to take in part of the neighbours' states, so its weight at the Fermi level can be too high.", "These states are calculated without spin–orbit coupling, which would split Au 5d, Ba 5p, In 5p and Sn 5p."], "structure": {"cell": {"a": 4.856, "b": 4.879, "c": 11.858}, "sites": [["Ba", "2a", 0, 0, 0], ["Au", "2a", 0, 0, 0.3737], ["In", "2a", 0, 0, 0.6031], ["In", "2b", 0, 0.5, 0.2555], ["Sn", "2b", 0, 0.5, 0.7552]], "relaxed_in": "r²SCAN", "starting_structure": "a calculated one from the Alexandria database"}, "values": {"filled_shells": {"Ba 5p": {"electrons_per_atom": 6.0, "centre_eV": -13.95, "lower_mark_eV": -14.0, "upper_mark_eV": -13.6}, "Au 5d": {"electrons_per_atom": 9.6, "centre_eV": -4.88, "lower_mark_eV": -5.8, "upper_mark_eV": -3.7}, "In 5s": {"electrons_per_atom": 1.3, "centre_eV": -5.34, "lower_mark_eV": -8.5, "upper_mark_eV": -1.5}, "In 5p": {"electrons_per_atom": 2.3, "centre_eV": -2.86, "lower_mark_eV": -8.0, "upper_mark_eV": -0.5}, "Sn 5s": {"electrons_per_atom": 1.5, "centre_eV": -7.14, "lower_mark_eV": -9.3, "upper_mark_eV": -2.3}, "Sn 5p": {"electrons_per_atom": 2.9, "centre_eV": -2.83, "lower_mark_eV": -6.7, "upper_mark_eV": -0.6}}, "states_at_the_fermi_level_per_eV_per_atom": 0.41, "mean_states_per_eV_per_atom_in_ranges_from_the_fermi_level": {"−1.5 to 0 eV": 0.47, "−0.3 to 0 eV": 0.4, "0 to 0.3 eV": 0.36, "0 to 1.5 eV": 0.3}, "shares_at_the_fermi_level_percent": {"In 5p": 37, "Ba 5d": 20, "Sn 5p": 19, "In 5s": 9, "Au 5d": 4, "Sn 5s": 4, "the rest": 7}, "states_at_the_fermi_level_per_eV_per_atom_of_its_element": {"Ba 5d": 0.41, "Au 5d": 0.089, "In 5s": 0.086, "In 5p": 0.38, "Sn 5s": 0.077, "Sn 5p": 0.39}}, "ground_state": {"method": "r²SCAN", "program": "our DFT code", "energy_above_hull_meV_per_atom": 30, "magnetic_order": "none"}, "notes_on_the_results": {"notes": ["Within 1.5 eV of the Fermi level the density of states, per eV and atom and averaged over about 0.1 eV, is highest (0.57) at −1.10 eV. It stays above half of that from −2.93 to +0.33 eV, which reaches beyond those 1.5 eV. Within 1.5 eV of the Fermi level it is lowest (0.24) at +1.15 eV.", "The remaining notes are on the crystal's structure and ground state.", "The crystal lies 30 meV per atom above another structure of this formula, one from OQMD in space group I4mm."]}, "run_times": {"this_property": ["Our DFT code, r²SCAN single point with density of states, 2 runs (5 atoms, 8×8×8 k-mesh, 15×15×15 k-mesh for the density of states): 30 to 32 s each on 16 vCPUs (AMD EPYC).", "Of these, the runs added for the analysis of the shells (methods run: r²SCAN) used 8.0 vCPU-minutes.", "Of these, the runs added for the analysis of the Fermi level (methods run: r²SCAN) used 8.5 vCPU-minutes.", "A calculation may also rest on runs that weren't added for it."]}}